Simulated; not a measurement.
{"formula": "Pd2Cu2Ag3", "space_group": "Cmmm", "property": "Bader charges", "method": {"name": "r²SCAN, with Bader's analysis of the density", "program": "our DFT code", "known_error": "In our tests on over 100 crystals, our DFT code's and VASP's mean charges of an element differed by 0.01 e in the median, and by about 0.3 e at most, in perchlorates, where our DFT code's match a calculation with all the electrons."}, "notes": ["A Bader charge is not an oxidation state: in a salt it's usually smaller, and in an alloy it also counts how the atoms share the space.", "Our own script averages the atoms' charges, and gives any maximum of the density on a bond between two like atoms of a non-metal or metalloid to those atoms.", "Electrons between the atoms, as in an electride, count as an atom's unless the density has a maximum there."], "values": {"mean_charges_e": {"Pd": -0.26, "Cu": 0.18, "Ag": 0.05}, "mean_basin_volumes_Å3": {"Pd": 16.6, "Cu": 11.5, "Ag": 16.2}}, "structure": {"cell": {"a": 4.075, "b": 18.539, "c": 2.777}, "sites": [["Pd", "4i", 0, 0.1599, 0], ["Cu", "4j", 0, 0.2837, 0.5], ["Ag", "2a", 0, 0, 0], ["Ag", "4j", 0, 0.4219, 0.5]], "relaxed_in": "r²SCAN", "starting_structure": "a calculated one from the Alexandria database"}, "ground_state": {"method": "r²SCAN", "program": "our DFT code", "energy_above_hull_meV_per_atom": 52, "magnetic_order": "none"}, "run_times": {"this_property": ["Our DFT code, r²SCAN single point with Bader charges (7 atoms, 832 k-points): 41 s on 4 vCPUs (AMD EPYC)."]}}